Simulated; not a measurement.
{"formula": "InSn2Br5", "space_group": "I4/mcm", "property": "lattice thermal conductivity", "of": {"temperature_K": 300}, "method": {"name": "the phonons' Boltzmann equation with three-phonon, four-phonon and isotope scattering, and wave-like tunnelling between branches, on forces from r²SCAN+rVV10", "program": "The DFT code, phono3py 4.13 and FourPhonon 1.3, with our own scripts for the force constants", "known_error": "In our tests near 300 K, some in PBEsol, crystals that were too anharmonic for this method or had imaginary modes came out at 0.3 to 4 times the measured value."}, "notes": ["The crystal is taken as perfectly ordered, and any mixing of its elements on one kind of site, as in a solid solution, would usually lower the conductivity, and greatly if their masses differ widely.", "An element's sites are numbered in the order in which the structure lists them.", "Wavevectors q are in the reciprocal axes of the conventional cell.", "The values leave out spin–orbit coupling.", "The remaining notes are on the crystal's structure and ground state.", "The gap of a halide in r²SCAN+rVV10 is typically 25 to 35% too narrow, by our tests."], "caution": "Some of these results are doubtful; see the notes after them.", "structure": {"cell": {"a": 8.277, "c": 14.22}, "sites": [["In", "4a", 0, 0, 0.25], ["Sn", "8h", 0.1742, 0.6742, 0], ["Br", "4c", 0, 0, 0], ["Br", "16l", 0.1605, 0.6605, 0.3602]], "relaxed_in": "r²SCAN+rVV10", "starting_structure": "a calculated one from the Materials Project"}, "values": {"conductivity_W_per_m_K": null}, "ground_state": {"method": "r²SCAN+rVV10", "program": "dft", "energy_above_hull_meV_per_atom": 0, "magnetic_order": "none"}, "notes_on_the_results": {"notes": ["The conductivity isn't settled, since at 300 K the calculated widths of its phonons are on average 51.3% of their frequencies, counting none as over 100%, and we trust this perturbation theory only up to 8%. Without four-phonon scattering, whose calculated rates are unsure once they are so high, the mean width would be 25.0%. The fitted force constants give no imaginary phonon.", "The solution itself came to 0.30 W/(m K), as a mean over directions. That and the figures below may be far off, and count as no values. In our tests, crystals that were too anharmonic mostly came out at 0.4 to 0.9 times their measured conductivities, but CuI at 4 times. The force constants were fitted to the forces in 68 randomly displaced supercells, with Born charges found by perturbation theory with r²SCAN.", "By direction, the solution came to 0.35 W/(m K) in the plane of a and b, and 0.20 along c.", "The heat capacity is 1.34 MJ/(m³ K). In displacements as large as classical thermal motion's, the cubic forces are 25% of the harmonic ones. The strongest bonds set that figure, which says little of a loosely held atom. Over all the modes, most of which carry little heat, the phonons' widths are on average 51.3% of their frequencies, and would be 25.0% without four-phonon scattering. Four-phonon collisions make 41% of the scattering of those that carry the heat.", "Half of the heat is carried by phonons below 78 cm⁻¹, and nine tenths below 157, in a spectrum that reaches 185. Half is carried by free paths of over 0.19 nm, in modes that hold 9.7% of the heat capacity. Half is carried by phonons that are faster than 0.81 km/s, and half by those that live longer than 0.26 ps. These medians follow whichever modes still carry the heat, so more scattering can raise them.", "By frequency, in steps of 20 cm⁻¹ from zero, the shares of the heat are 12, 13, 12, 14, 11, 7, 7, 15 and 8%. By branch, counted from the lowest at each wavevector, the first 6 carry 4, 8, 2, 2, 1 and 2%, and the other 42 together 81%.", "These are the 8 modes with the largest shares of the heat on this mesh of 490 wavevectors, each with its number of equivalent wavevectors, its frequency, speed and lifetime, and their joint share: branch 2 at q = (1/7, 1/7, 0), ×4, 11 cm⁻¹, 1.2 km/s, 3.7 ps, 2.4%; branch 2 at q = (2/7, 1/7, 1/5), ×16, 17 cm⁻¹, 0.93 km/s, 0.93 ps, 1.0%; branch 46 at q = (3/7, 1/7, 1/5), ×16, 153 cm⁻¹, 1.6 km/s, 0.32 ps, 0.8%; branch 2 at q = (1/7, 1/7, 1/5), ×8, 13 cm⁻¹, 1.2 km/s, 0.81 ps, 0.8%; branch 1 at q = (1/7, 0, 0), ×4, 8 cm⁻¹, 1.3 km/s, 0.90 ps, 0.8%; branch 46 at q = (4/7, 2/7, 1/5), ×16, 158 cm⁻¹, 1.5 km/s, 0.31 ps, 0.8%; branch 2 at q = (2/7, 1/7, 0), ×8, 16 cm⁻¹, 1.1 km/s, 1.1 ps, 0.7%; branch 4 at q = (1/7, 1/7, 0), ×4, 22 cm⁻¹, 2.3 km/s, 0.28 ps, 0.7%. The modes nearest Γ also stand for the longer waves that the mesh misses, so their shares, and those of the lowest frequencies, depend on the mesh. The four-phonon rates are sampled at random, so the lifetime and share of a mode that is scattered mostly that way can be far off.", "It would be 14% higher without four-phonon scattering, the same with one isotope of each element, and the same by relaxation times, which treat every collision as resisting the flow. Tunnelling between modes gives 91% of it, or 0.27 W/(m K), which is left out of the shares of the heat above. In grains of 100 nm, whose walls scatter every phonon, it is 0.30 W/(m K), or 100% as much. That includes 0.27 W/(m K) of tunnelling, which was calculated again with the walls' scattering added to the modes' widths. Of the heat in those grains, tunnelling aside, half is carried below 78 cm⁻¹ and nine tenths below 157, and the lowest three branches carry 13%. With tunnelling, the conductivity within such a grain is 0.35 W/(m K) along a, 0.35 along b and 0.20 along c. Tunnelling isn't calculated again for the mean values without four-phonon scattering and with one isotope of each element, but is held at 0.27 W/(m K).", "By the fitted force constants, the lowest optical mode at Γ is 8 cm⁻¹, moving the atoms mostly perpendicular to c, with 47% of its kinetic energy on Br (29% on Br2 and 18% on Br1), 42% on Sn and 11% on In; and the lowest mode of the waves that double the cell, at q = (1/2, 1/2, 0), is 5 cm⁻¹, moving the atoms mostly perpendicular to c, with 85% of its kinetic energy on Sn and 12% on In. Under 40 cm⁻¹ the fit can be off by tens of cm⁻¹, and can hide a weak instability. A mode can be low because its atoms are heavy, so these shares needn't show which atom is held most loosely.", "At 300 K its phonons are strongly damped. Heat then also shifts their frequencies, which is left out, and can change the value by a third or more.", "Its harmonic spectrum, by frozen waves, leaves it unsettled whether any mode is imaginary. The lowest came out at 5i cm⁻¹ at Γ."]}, "run_times": {"this_property": ["Drawing of randomly displaced supercells: 1 s on 4 vCPUs (Intel Xeon).", "r²SCAN+rVV10 single point, 68 runs: from 8 s (64 atoms, 2 k-points) to 25 s (80 atoms, 4 k-points) on 16 vCPUs, summing to 17 min.", "r²SCAN+rVV10 single point, 4 runs: from 16 s (48 atoms, 2 k-points) to 24 s (64 atoms, 1 k-point) on 4 vCPUs (AMD EPYC), summing to 79 s.", "r²SCAN DFPT permittivity and Born charges with their ground state (16 atoms, 32 k-points, further k-points of its own for the field's response): 27 s on 16 vCPUs (AMD EPYC).", "phono3py and FourPhonon, phonon Boltzmann transport with three-phonon scattering and randomly sampled four-phonon processes, after a fit of force constants to given forces (16 atoms, 490 three-phonon q-points): 4.4 min on 16 vCPUs (Intel Xeon).", "Together these used 5.9 vCPU-hours."]}}